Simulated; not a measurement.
{"formula": "BaBiO3", "space_group": "P2_1/c", "property": "quasiparticle band gap", "method": {"name": "G₀W₀ from r²SCAN, without phonons or spin–orbit coupling, but for the values that name the coupling", "program": "dft", "known_error": "In our tests on nine simple compounds of Tl, Pb or Bi, G₀W₀ from r²SCAN was 0.3 eV too wide on average with spin–orbit coupling."}, "notes": ["For the gap with spin–orbit coupling, each band edge is moved as the coupling moves it in r²SCAN.", "The DFT code gives the quasiparticle levels, and our own scripts extrapolate them in plane waves and k-points and interpolate them onto a denser mesh of k-points.", "Coordinates of k are in the reciprocal axes of the conventional cell."], "values": {"band_gap_eV": 0.77, "gap_type": "indirect", "valence_top_at": "zone-boundary point k = (0.5, 0.5, 0)", "conduction_bottom_at": "zone-boundary point k = (0.5, 0, 0)", "least_direct_gap_eV": 1.84, "least_direct_gap_at": "near k = (0.5, 0.17, 0)", "numerical_error_eV": 0.1, "quasiparticle_weight_at_valence_top": 0.73, "quasiparticle_weight_at_conduction_bottom": 0.75, "gap_between_the_same_states_in_r²SCAN_eV": 0.31, "gap_between_the_same_states_with_bare_exchange_eV": 4.9, "band_gap_with_spin_orbit_eV": 0.68, "valence_top_with_spin_orbit_at": "zone-boundary point k = (0.5, 0.5, −0.5)", "least_direct_gap_with_spin_orbit_eV": 1.78}, "structure": {"cell": {"a": 6.2, "b": 6.154, "c": 10.645, "beta": 125.31}, "sites": [["Ba", "4e", 0.243, 0.0103, 0.7491], ["Bi", "2a", 0, 0, 0], ["Bi", "2d", 0.5, 0, 0.5], ["O", "4e", 0.1871, 0.2455, 0.461], ["O", "4e", 0.2127, 0.7295, 0.4616], ["O", "4e", 0.3103, 0.0071, 0.2395]], "relaxed_in": "r²SCAN", "starting_structure": "a measured one from the Crystallography Open Database"}, "ground_state": {"method": "r²SCAN", "program": "dft", "energy_above_hull_meV_per_atom": 0, "band_gap_eV": 0.31, "band_gap_with_spin_orbit_eV": 0.23, "magnetic_order": "none"}, "notes_on_the_results": {"notes": ["On 18 k-points, with the screening and the empty bands cut off at 100 eV, G₀W₀'s gap is an unconverged 0.69 eV. Extrapolating the mesh, from 8 and 18 points, changes that by 0.00 eV. Extrapolating the basis, by runs with harder PAW files and cutoffs of up to 260 eV on a coarser mesh, and by a remainder that is fitted to higher cutoffs in small cells, changes it by +0.08 eV. An edge lies between the mesh's points, where the correction is interpolated. The numerical error is about ±0.10 eV, mostly from interpolating between the mesh's k-points."]}, "run_times": {"this_property": ["G₀W₀@r²SCAN quasiparticle energies with their ground state, 4 runs (20 atoms): from 15 s (2 k-points, 839 bands, 100 eV screening cutoff) to 62 s (2 k-points, 1,697 bands, 165 eV screening cutoff) on 4 vCPUs (AMD EPYC), summing to 2.3 min.", "G₀W₀@r²SCAN quasiparticle energies with their ground state, 2 runs (20 atoms): 18 s (18 k-points, 839 bands, 100 eV screening cutoff) and 55 s (2 k-points, 3,257 bands, 260 eV screening cutoff) on 16 vCPUs (AMD EPYC).", "r²SCAN single point with band energies (20 atoms, 72 k-points, bands at 7 k-points): 8 s on 16 vCPUs (AMD EPYC).", "r²SCAN single point with band energies (20 atoms, 72 k-points, bands at 2 k-points): 15 s on 4 vCPUs (AMD EPYC).", "r²SCAN+SOC single point with band energies (20 atoms, 48 k-points, with a search for the band edges over many further k-points): 40 s on 16 vCPUs (AMD EPYC).", "Together these used 42 vCPU-minutes."]}}